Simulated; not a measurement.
{"formula": "BaMg4Mn6O15", "space_group": "Im-3m", "property": "Bader charges", "method": {"name": "r²SCAN+U (U = 1.7 eV on Mn), with Bader's analysis of the density", "program": "our DFT code", "known_error": "In our tests on over 100 crystals, our DFT code's and VASP's mean charges of an element differed by 0.01 e in the median, and by about 0.3 e at most, in perchlorates, where our DFT code's match a calculation with all the electrons."}, "notes": ["Sites are numbered by element in the order of the structure's list, and are given only where an element's atoms differ by 0.05 e or more.", "A Bader charge is not an oxidation state: in a salt it's usually smaller, and in an alloy it also counts how the atoms share the space.", "Our own script averages the atoms' charges, and gives any maximum of the density on a bond between two like atoms of a non-metal or metalloid to those atoms.", "Electrons between the atoms, as in an electride, count as an atom's unless the density has a maximum there.", "The remaining notes are on the crystal's structure and ground state.", "r²SCAN+U can choose the wrong magnetic order, or give one to a crystal that really has none."], "caution": "The crystal's structure or ground state is in some doubt; see the notes after the results.", "structure": {"cell": {"a": 8.273}, "sites": [["Ba", "2a", 0, 0, 0], ["Mg", "8c", 0.25, 0.25, 0.25], ["Mn", "12d", 0.25, 0, 0.5], ["O", "6b", 0, 0.5, 0.5], ["O", "24h", 0, 0.266, 0.266]], "relaxed_in": "r²SCAN+U (U = 1.7 eV on Mn)", "starting_structure": "a guess, made by putting other elements into another crystal's structure, and relaxing or resizing it with learned potentials"}, "values": {"mean_charges_e": {"Ba": 1.69, "Mg": 1.75, "Mn": 1.85, "O": -1.32}, "charges_of_unlike_sites_e": {"O1": -1.22, "O2": -1.35}, "mean_basin_volumes_Å3": {"Ba": 25.9, "Mg": 4.5, "Mn": 7.2, "O": 13.1}}, "ground_state": {"method": "r²SCAN+U", "program": "our DFT code", "energy_above_hull_meV_per_atom": 2, "magnetic_order": "ferromagnetic"}, "notes_on_the_results": {"notes": ["The remaining notes are on the crystal's structure and ground state.", "The crystal's relaxation began in space group R32 with 26 atoms in the primitive cell, and ended within 0.03 Å of the higher symmetry of space group Im-3m.", "The crystal comes out as a metal with its U, which suits insulators: a U favours moments, and an order of charges or orbitals that would open a gap can be missed."]}, "run_times": {"this_property": ["Our DFT code, r²SCAN+U single point with Bader charges (26 atoms, 432 k-points, spin-polarised): 1.7 min on 16 vCPUs (AMD EPYC)."]}}